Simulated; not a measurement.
{"formula": "Gd3IO8", "space_group": "Cmcm", "property": "electric field gradients and quadrupole couplings", "method": {"name": "r²SCAN", "program": "dft", "known_error": "In our tests on 74 crystals, none a known magnet or with a U, 83 quadrupole couplings lay typically 10% from the measured ones, but small ones can be far off, and in four salts with nearly degenerate d orbitals Fe's Mössbauer splittings were mostly 1.6 to 3 times too large."}, "notes": ["The gradients are for atoms at rest. Vzz is the tensor's principal value of largest size. A coupling is the size of eQVzz/h, for the isotope's tabulated quadrupole moment Q (Stone, IAEA, INDC(NDS)-0833, 2021). A site's number counts its element's sites in the structure's order.", "Spin–orbit coupling is left out, which can move the gradients at and beside Gd and I. In our tests it moved some heavy elements' by next to nothing, and Bi's in Bi₂Se₃ by over half.", "The gradient at Gd1 and Gd2 is less sure than the known error says: in our tests on three metals, Gd's was 0.4 to 1.6 times the measured one.", "The gradients are those of the magnetic state, whose order, uneven filling of the orbitals or slight distortion can give a site a gradient or an asymmetry that the structure's symmetry forbids. Where it makes a site's atoms differ, the largest is given. An NQR line leaves out the hyperfine field of that order, which would split it.", "The remaining notes are on the crystal's structure and ground state.", "The gap in r²SCAN is typically 20 to 30% too narrow, by our tests.", "r²SCAN can choose the wrong magnetic order, or give one to a crystal that really has none."], "caution": "The crystal's structure or ground state is in some doubt; see the notes after the results.", "values": {"sites": {"Gd1": {"Vzz_1e21_V_per_m2": -11.5, "asymmetry": 0.61, "isotope": "155Gd", "quadrupole_coupling_size_MHz": 354, "highest_NQR_line_MHz": 188}, "Gd2": {"Vzz_1e21_V_per_m2": -22.6, "asymmetry": 0.19, "isotope": "155Gd", "quadrupole_coupling_size_MHz": 695, "highest_NQR_line_MHz": 349}, "I": {"Vzz_1e21_V_per_m2": 2.88, "asymmetry": 0.43, "Vzz_axis": "along a (towards a neighbouring O)", "isotope": "127I", "quadrupole_coupling_size_MHz": 47.9, "highest_NQR_line_MHz": 13.9}, "O1": {"Vzz_1e21_V_per_m2": 15.2, "asymmetry": 0.2, "isotope": "17O", "quadrupole_coupling_size_MHz": 9.41, "highest_NQR_line_MHz": 2.8}, "O2": {"Vzz_1e21_V_per_m2": 12.2, "asymmetry": 0.15, "isotope": "17O", "quadrupole_coupling_size_MHz": 7.54, "highest_NQR_line_MHz": 2.25}, "O3": {"Vzz_1e21_V_per_m2": 1.85, "asymmetry": 0.1, "isotope": "17O", "quadrupole_coupling_size_MHz": 1.14, "highest_NQR_line_MHz": 0.343}, "O4": {"Vzz_1e21_V_per_m2": 13.0, "asymmetry": 0.04, "isotope": "17O", "quadrupole_coupling_size_MHz": 8.04, "highest_NQR_line_MHz": 2.41}, "O5": {"Vzz_1e21_V_per_m2": 13.9, "asymmetry": 0.03, "isotope": "17O", "quadrupole_coupling_size_MHz": 8.6, "highest_NQR_line_MHz": 2.58}}}, "structure": {"cell": {"a": 8.324, "b": 12.043, "c": 6.146}, "sites": [["Gd", "4c", 0, 0.1014, 0.25], ["Gd", "8g", 0.2208, 0.3917, 0.25], ["I", "4c", 0, 0.6829, 0.25], ["O", "4c", 0, 0.5291, 0.25], ["O", "4c", 0, 0.8391, 0.25], ["O", "8e", 0.1629, 0, 0], ["O", "8f", 0, 0.3103, 0.0536], ["O", "8g", 0.2268, 0.694, 0.25]], "relaxed_in": "r²SCAN", "starting_structure": "a guess, made by putting other elements into another crystal's structure, and relaxing or resizing it with learned potentials"}, "ground_state": {"method": "r²SCAN", "program": "dft", "energy_above_hull_meV_per_atom": 0, "magnetic_order": "antiferromagnetic", "kind_of_order_is_decided_in_this_method": false}, "notes_on_the_results": {"notes": ["By Löwdin's projections, I's p orbital along the axis of Vzz holds 0.83 electrons, and the two across it 0.82 each on average. These counts move charge from anions to cations, so they compare only between sites with like neighbours, and to about 0.03 electron. In our tests an imbalance of under 0.2 electron followed the gradient poorly.", "The remaining notes are on the crystal's structure and ground state.", "The magnetic order is undecided, since the lowest states are too close to rank with confidence.", "The gap depends on the order: in r²SCAN and on the same k-points, another state, with a net moment of 7.0 μB per formula unit, has a gap that is 0.08 eV narrower."]}, "run_times": {"this_property": ["r²SCAN single point with electric field gradients (24 atoms, 120 k-points, spin-polarised): 1.8 min on 16 vCPUs (Intel Xeon).", "r²SCAN single point (24 atoms, 120 k-points, spin-polarised): 91 s on 16 vCPUs (Intel Xeon).", "Together these used 53 vCPU-minutes."]}}